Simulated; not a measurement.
{"formula": "CsAlPo2", "space_group": "C2/c", "property": "electric field gradients and quadrupole couplings", "method": {"name": "r²SCAN+rVV10", "program": "dft", "known_error": "In our tests on 74 crystals, 83 quadrupole couplings of various elements lay typically 10% from the measured ones, and within 25% four times in five, though small ones can be far off."}, "notes": ["The gradients are for atoms at rest. Vzz is the tensor's principal value of largest size. A coupling is the size of eQVzz/h, for the isotope's tabulated quadrupole moment Q (Stone, IAEA, INDC(NDS)-0833, 2021).", "Spin–orbit coupling is left out, which can move the gradients at and beside Po. In our tests it moved some heavy elements' by next to nothing, and Bi's in Bi₂Se₃ by over half.", "We haven't compared a gradient at Po with measurement, so the known error doesn't cover it.", "The remaining notes are on the crystal's structure and ground state.", "Nearly all the compounds of Po from which the hull is built are copies of like elements' compounds, so a missing competing phase is likelier than usual.", "Without spin–orbit coupling, the gap in r²SCAN+rVV10 of a compound of Pb, Bi or Po can be far wider than the real one, as it is in PbTe and Bi₂Te₃.", "With spin–orbit coupling a gap in r²SCAN+rVV10 is usually too narrow, so it needn't be nearer the real one than the gap without."], "caution": "Some of these results are doubtful; see the notes after them.", "values": {"sites": {"Cs": {"Vzz_1e21_V_per_m2": 3.43, "asymmetry": 0.95, "isotope": "133Cs", "quadrupole_coupling_size_MHz": 0.284, "highest_NQR_line_MHz": 0.055}, "Al": {"Vzz_1e21_V_per_m2": 0.37, "asymmetry": 0.45, "Vzz_axis": "at 35° to its shortest bond (to Po)", "isotope": "27Al", "quadrupole_coupling_size_MHz": 1.3, "highest_NQR_line_MHz": 0.377}, "Po": {"Vzz_1e21_V_per_m2": -62.9, "asymmetry": 0.06}}}, "structure": {"cell": {"a": 8.193, "b": 13.46, "c": 6.733, "beta": 115}, "sites": [["Cs", "4e", 0, 0.1308, 0.25], ["Al", "4e", 0, 0.5021, 0.25], ["Po", "8f", 0.1944, 0.3823, 0.1042]], "relaxed_in": "r²SCAN+rVV10", "starting_structure": "a guess, made by putting other elements into another crystal's structure, with its cell estimated from like compounds, by learned potentials and a fit to DFT's volumes"}, "ground_state": {"method": "r²SCAN+rVV10", "program": "dft", "energy_above_hull_meV_per_atom": 0, "magnetic_order": "none"}, "notes_on_the_results": {"notes": ["By Löwdin's projections, Al's p orbital along the axis of Vzz holds 0.60 electrons, and the two across it 0.63 each on average. These counts move charge from anions to cations, so they compare only between sites with like neighbours, and to about 0.03 electron. In our tests an imbalance of under 0.2 electron followed the gradient poorly.", "Where the asymmetry is near 1, Vzz's sign and axis say little."]}, "run_times": {"this_property": ["r²SCAN+rVV10 single point with electric field gradients (8 atoms, 120 k-points): 47 s on 4 vCPUs (Intel Xeon).", "r²SCAN+rVV10 single point (8 atoms, 120 k-points): 59 s on 4 vCPUs (Intel Xeon).", "Together these used 7.1 vCPU-minutes."]}}